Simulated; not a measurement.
{"formula": "MnFePt3", "space_group": "C2/c", "property": "electric field gradients and quadrupole couplings", "method": {"name": "r²SCAN", "program": "dft", "known_error": "These runs use the DFT code's usual PAW data, as the ground state did."}, "notes": ["The gradients are for atoms at rest. Vzz is the tensor's principal value of largest size. A coupling is the size of eQVzz/h, for the isotope's tabulated quadrupole moment Q (Stone, IAEA, INDC(NDS)-0833, 2021). A site's number counts its element's sites in the structure's order.", "Spin–orbit coupling is left out, which can move the gradients at and beside Pt. In our tests it moved some heavy elements' by next to nothing, and Bi's in Bi₂Se₃ by over half.", "The gradients are those of the magnetic state, whose order, uneven filling of the orbitals or slight distortion can give a site a gradient or an asymmetry that the structure's symmetry forbids. Where it makes a site's atoms differ, the largest is given. An NQR line leaves out the hyperfine field of that order, which would split it.", "The remaining notes are on the crystal's structure and ground state.", "r²SCAN puts the magnetic metals Cr, Fe and Co too low in energy beside many of their compounds, so one that has been made can seem unstable, most of all where that element is among its competing phases.", "r²SCAN can give a metal moments that are too large, or that the real one lacks, and can choose the wrong order."], "caution": "Some of these results are doubtful; see the notes after them.", "structure": {"cell": {"a": 4.575, "b": 14.431, "c": 4.577, "beta": 104.8}, "sites": [["Mn", "4e", 0, 0.149, 0.25], ["Fe", "4e", 0, 0.3542, 0.25], ["Pt", "4e", 0, 0.5565, 0.25], ["Pt", "4e", 0, 0.7497, 0.25], ["Pt", "4e", 0, 0.9422, 0.25]], "relaxed_in": "r²SCAN", "starting_structure": "a calculated one from the Alexandria database"}, "values": {"sites": {"Mn": {"Vzz_1e21_V_per_m2": -2.54, "asymmetry": 0.49, "isotope": "55Mn", "quadrupole_coupling_size_MHz": 20.3, "highest_NQR_line_MHz": 5.82}, "Fe": {"Vzz_1e21_V_per_m2": -3.09, "asymmetry": 0.54}, "Pt1": {"Vzz_1e21_V_per_m2": 7.24, "asymmetry": 0.42, "Vzz_axis": "at 40° to its shortest bond (to Fe)"}, "Pt2": {"Vzz_1e21_V_per_m2": 14.2, "asymmetry": 0.26, "Vzz_axis": "at 48° to its shortest bond (to Mn)"}, "Pt3": {"Vzz_1e21_V_per_m2": 6.26, "asymmetry": 0.54, "Vzz_axis": "at 40° to its shortest bond (to Fe)"}}}, "ground_state": {"method": "r²SCAN", "program": "dft", "energy_above_hull_meV_per_atom": 54, "magnetic_order": "antiferromagnetic"}, "notes_on_the_results": {"notes": ["By Löwdin's projections in the DFT code, Pt1's d orbitals hold 9.08 electrons, and dxy + dx²−y² − (dxz + dyz)/2 − dz² is −0.04, with z along the axis of Vzz; Pt2's d orbitals hold 9.09 electrons, and dxy + dx²−y² − (dxz + dyz)/2 − dz² is −0.05, with z along the axis of Vzz; Pt3's d orbitals hold 9.08 electrons, and dxy + dx²−y² − (dxz + dyz)/2 − dz² is −0.04, with z along the axis of Vzz. These counts move charge from anions to cations, so they compare only between sites with like neighbours, and to about 0.03 electron. A positive imbalance makes Vzz more positive, but uneven p orbitals, which aren't counted, often outweigh it.", "The gradient at Pt1, Pt2 and Pt3 is what is left of large parts that cancel.", "At Mn and Fe, a coarser mesh of k-points may change the gradient by up to a quarter, or by 0.04 × 10²¹ V/m² where it is small.", "We haven't compared a gradient at Pt1, Pt2 and Pt3 with measurement, so the known error doesn't cover it.", "The remaining notes are on the crystal's structure and ground state.", "In its magnetic order, a distortion strains the crystal by up to 0.2% and shifts atoms by up to 0.02 Å, which is averaged out in the structure that is given."]}, "run_times": {"this_property": ["r²SCAN single point with electric field gradients (20 atoms, 672 k-points, spin-polarised): 2.8 min on 60 vCPUs (Intel Xeon).", "r²SCAN single point with electric field gradients on a coarser k-mesh as a check (20 atoms, 336 k-points, spin-polarised): 1.9 min on 16 vCPUs (Intel Xeon).", "r²SCAN single point (20 atoms, 336 k-points, spin-polarised): 8.8 min on 16 vCPUs (Intel Xeon).", "Together these used 5.7 vCPU-hours."]}}